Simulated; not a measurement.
{"formula": "Ta2O5", "space_group": "Cm", "property": "second-order optical susceptibility", "method": {"name": "r²SCAN perturbation theory to third order, for the electrons at low frequency with the ions held", "program": "The DFT code, with our own scripts for the figures over directions", "known_error": "In our tests on 17 crystals with gaps over 1.5 eV in r²SCAN, a main entry was typically 15% from the one measured with infrared light and at worst 3 times it, in NaNO₂, and small entries were far rougher."}, "notes": ["The response has local fields but no excitons, and keeps r²SCAN's own gap, which is about 3.7 eV on its k-mesh, though a mesh can miss the band edges.", "d is half of χ⁽²⁾, in Voigt's notation with x along a, y along b and z normal to both. Symmetry, and Kleinman's at low frequency, gives the entries that aren't listed, and all change sign in the inverted crystal.", "A powder's d is Kurtz and Perry's root mean square over orientations, which ignores phase matching. The largest d is a size, without its sign.", "Miller's ratio is the powder's d over the cube of the mean linear susceptibility.", "The values leave out spin–orbit coupling.", "The remaining notes are on the crystal's structure and ground state.", "In a wide-gap oxide of Ti, V, Nb, Ta, Mo or W, the gap in r²SCAN is typically 0 to 15% below the measured edge of absorption, by our tests."], "caution": "The crystal's structure or ground state is in some doubt; see the notes after the results.", "values": {"powder_d_pm_per_V": 1.8, "largest_d_with_pump_and_harmonic_polarised_alike_pm_per_V": 2.75, "light_polarised_for_that_d": "at θ = 9° from z and φ = 180° from x", "d_pm_per_V": {"d33": 2.73, "d31": 1.21, "d11": 1.18, "d32": 0.76, "d13": -0.08, "d12": 0.01}, "refractive_indices_for_light_polarised": {"at θ = 51° from z and φ = 0° from x": 2.104, "along b": 2.185, "at θ = 39° from z and φ = 180° from x": 2.3}, "miller_ratio_pm_per_V": 0.032}, "measured": ["Measured on Ta2O5 (phase not stated): refractive index 2.24 (single crystal, at 514.5 nm).", "Measured on Ta2O5 (phase not stated): refractive index 2.28 (at 400 nm)."], "structure": {"cell": {"a": 12.646, "b": 6.989, "c": 7.149, "beta": 121.84}, "sites": [["Ta", "2a", 0, 0, 0], ["Ta", "2a", 0.0483, 0, 0.5536], ["Ta", "2a", 0.4796, 0, 0.4523], ["Ta", "2a", 0.5438, 0, 0.0457], ["Ta", "4b", 0.2739, 0.2641, 0.0405], ["O", "2a", 0.0739, 0, 0.3191], ["O", "2a", 0.3158, 0, 0.161], ["O", "2a", 0.5091, 0, 0.7394], ["O", "2a", 0.5946, 0, 0.3662], ["O", "2a", 0.7285, 0, 0.1449], ["O", "2a", 0.8262, 0, 0.9456], ["O", "2a", 0.9562, 0, 0.7042], ["O", "4b", 0.1249, 0.208, 0.0603], ["O", "4b", 0.165, 0.1948, 0.737], ["O", "4b", 0.4239, 0.2005, 0.9943], ["O", "4b", 0.4255, 0.269, 0.3751]], "relaxed_in": "r²SCAN", "starting_structure": "a calculated one from the Materials Project"}, "ground_state": {"method": "r²SCAN", "program": "dft", "energy_above_hull_meV_per_atom": 56, "magnetic_order": "none"}, "notes_on_the_results": {"notes": ["The remaining notes are on the crystal's structure and ground state.", "The crystal's relaxation began in space group P1 with 21 atoms in the primitive cell, and ended within 0.03 Å of the higher symmetry of space group Cm.", "The crystal lies 56 meV per atom above another structure of this formula, one built by analogy with a form of Nb₂O₅, in space group C2/c.", "Another structure of this formula, one from the Materials Project in space group C2/m, lies 42 meV per atom below the crystal."]}, "run_times": {"this_property": ["r²SCAN DFPT Raman tensors and χ⁽²⁾ with their ground state (21 atoms, 3×3×3 k-mesh, further k-points of its own for the field's response): 2.7 min on 16 vCPUs (Intel Xeon)."]}}